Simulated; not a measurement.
{"formula": "K3CuMg2Cl9", "space_group": "C2/m", "property": "effective masses", "method": {"name": "r²SCAN without spin–orbit coupling or phonons, as the bare bands' conductivity masses, averaged over each edge's carriers at 300 K", "program": "The DFT code and BoltzTraP2 26.3.1"}, "notes": ["A carrier's mass is the harmonic mean over directions.", "The distance to the next band is the least at one k-point, among the states within 0.1 eV of the edge.", "The moments are held in their order, which a real crystal may have lost at 300 K. Another order, even of nearly the same energy, can halve or double a heavy mass.", "Values are capped at 50 mₑ. A heavier mass is only rough, and the interpolation's noise can make it far too light.", "The remaining notes are on the crystal's structure and ground state.", "r²SCAN can choose the wrong magnetic order, or give one to a crystal that really has none."], "caution": "Some of these results are doubtful; see the notes after them.", "values": {"electron_mass_mₑ": 4.6, "electron_masses_by_direction_mₑ": {"along b": 2.0, "at 12° from the normal to the bc plane": 9.7, "at 12° from c": 16}, "electron_density_of_states_mass_mₑ": 3.6, "effective_density_of_conduction_states_at_300_K_per_cm3": 1.7e+20, "distance_to_the_next_conduction_band_of_its_spin_eV": 3.74, "hole_mass_mₑ": 2.8, "hole_masses_by_direction_mₑ": {"along b": 0.94, "at 12° from [10−1]": "over 50", "at 23° from the normal to the ab plane": "over 50"}, "hole_density_of_states_mass_mₑ": 5.9, "effective_density_of_valence_states_at_300_K_per_cm3": 3.6e+20, "distance_to_the_next_valence_band_of_its_spin_eV": 0.34}, "structure": {"cell": {"a": 12.06, "b": 7.009, "c": 8.523, "beta": 92.12}, "sites": [["K", "2a", 0, 0, 0], ["K", "4i", 0.3412, 0, 0.3269], ["Cu", "2c", 0, 0, 0.5], ["Mg", "4i", 0.3298, 0, 0.8279], ["Cl", "2b", 0, 0.5, 0], ["Cl", "4e", 0.25, 0.25, 0], ["Cl", "4i", 0.1337, 0, 0.6909], ["Cl", "8j", 0.1059, 0.2528, 0.3511]], "relaxed_in": "r²SCAN", "starting_structure": "a calculated one from the Alexandria database"}, "ground_state": {"method": "r²SCAN", "program": "dft", "energy_above_hull_meV_per_atom": 45, "magnetic_order": "antiferromagnetic"}, "notes_on_the_results": {"notes": ["Holes: 0.94 mₑ along b, 430 at 12° from [10−1] and 1700 at 23° from the normal to the ab plane, with a harmonic mean of 2.83. Their density-of-states mass, with all bands and valleys, is 5.85 mₑ. At the edge's own wavevector, the next band of its spin lies 0.34 eV lower. Among the states within 0.1 eV of the edge, that vertical distance is no smaller.", "HSE06 puts a band edge in another valley, so the masses may differ from these.", "The gap of these bands, 0.59 eV, is well under HSE06's, 2.35, but HSE06 can overstate the gaps of such compounds, so either may be the nearer.", "The magnetic cell is twice as large as the crystal's primitive cell. That folds the bands, so the next band can be the same one, brought from another wavevector.", "The remaining notes are on the crystal's structure and ground state.", "The crystal's relaxation began in space group P-3m1 with 15 atoms in the primitive cell, and didn't keep that symmetry.", "Against the structure on which the magnetic orders were first compared, the lowest one's relaxation strains the crystal by up to 2.1% and shifts atoms by up to 0.45 Å.", "Without a U, the gap in r²SCAN of a compound with moments on an open d shell can be several times too narrow."], "on_the_method": {"known_error": "We have no test on magnets or on bands as narrow as its electrons', whose masses depend strongly on the functional, and whose real carriers often hop as small polarons."}}, "run_times": {"this_property": ["r²SCAN single point with band energies, 5 runs (30 atoms, 72 k-points, spin-polarised): from 48 s (bands at 26 k-points) to 4.5 min (bands at 168 k-points) on 16 vCPUs (Intel Xeon), summing to 14 min.", "BoltzTraP2, band interpolation and Boltzmann transport (30 atoms, 8 bands, 264 irreducible k-points): 4 s on 4 vCPUs (AMD EPYC).", "Together these used 3.7 vCPU-hours."]}}